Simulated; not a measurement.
{"formula": "La2SnCl2", "space_group": "P-3m1", "property": "relaxed structure and formation energy", "method": {"name": "r²SCAN+rVV10", "program": "dft"}, "notes": ["A learned potential took the relaxation's first steps, and DFT finished it. No distortion of lower symmetry was looked for, except any that an order of spins or orbitals brings, so the crystal may be unstable against one.", "The values with spin–orbit coupling rest on a further run, with no atom moved. All the others leave it out.", "The hull is built from a list of measured and predicted phases of these elements, in the same method. Most of those were relaxed by a learned potential and then loosely by DFT, which in a few left the potential's cell as it was.", "The formation energy is relative to double hcp La, grey Sn and Cl₂ molecules.", "Our list of phases has no other structure of this formula, so none was compared."], "caution": "Some of these results are doubtful; see the notes after them.", "values": {"formation_energy_eV_per_atom": -1.958, "energy_above_hull_meV_per_atom": 24, "cohesive_energy_eV_per_atom": 4.87, "band_gap_eV": 0.57, "gap_is_direct": false, "least_direct_gap_eV": 0.86, "density_g_per_cm3": 5.09, "volume_Å3_per_atom": 30.5, "magnetic_order": "none", "formation_energy_with_spin_orbit_eV_per_atom": -1.961, "band_gap_with_spin_orbit_eV": 0.5, "least_direct_gap_with_spin_orbit_eV": 0.83, "dimensions_of_bonding": 3, "is_polar": false, "nearest_neighbours_Å": {"La–Cl": 2.99, "La–Sn": 3.25}, "neighbours": {"La": "4 Cl (3 at 2.99 and 1 at 3.17 Å) and 3 Sn at 3.25 Å [LaCl₄, all to one side, with angles of 65 and 103°]", "Sn": "6 La at 3.25 Å [octahedron]", "Cl": "4 La (3 at 2.99 and 1 at 3.17 Å)"}, "lowest_mixture_of_other_formulas": [{"formula": "LaCl3", "space_group": "P6_3/m", "share_of_atoms": 0.48, "formation_energy_eV_per_atom": -2.871, "structure_is_from": "the Materials Project"}, {"formula": "La5Sn3Cl", "space_group": "P6_3/mcm", "share_of_atoms": 0.36, "formation_energy_eV_per_atom": -1.26, "structure_is_from": "the Materials Project"}, {"formula": "LaSn", "space_group": "Cmcm", "share_of_atoms": 0.16, "formation_energy_eV_per_atom": -0.943, "structure_is_from": "the Materials Project"}], "energy_above_that_mixture_meV_per_atom": 24}, "structure": {"cell": {"a": 4.678, "c": 8.047}, "sites": [["La", "2d", "1/3", "2/3", 0.2236], ["Sn", "1a", 0, 0, 0], ["Cl", "2d", "1/3", "2/3", 0.6177]], "relaxed_in": "r²SCAN+rVV10", "before_relaxation": {"source": "a calculated one from the Alexandria database", "space_group": "P-3m1", "cell": {"a": 4.672, "c": 8.249}, "sites": [["La", "2d", "1/3", "2/3", 0.2204], ["Sn", "1a", 0, 0, 0], ["Cl", "2d", "1/3", "2/3", 0.6223]]}}, "notes_on_the_results": {"notes": ["With a gap as narrow as this crystal's, r²SCAN+rVV10 can put the wrong valley lowest, as it does in Ge.", "Through its 4 Cl, La shares edges with 3 La, and corners with 6 La (La–Cl–La 103°). That count leaves out Sn.", "No moments survive from a start with parallel spins.", "The band gap is indirect, from a point near k = (0.06, 0, 0.19) to M. The least direct gap lies at M. Here k is in the reciprocal axes of the conventional cell.", "At its size, the gap in r²SCAN+rVV10 is typically 20 to 40% too narrow, by our tests, and can be under half the real one."], "on_the_method": {"known_error": "On compounds with a large volume per atom in our tests, it missed measured formation enthalpies by 0.06 eV per atom and volumes by 1.7% on average. Its competing phases and elements may have used any of our builds. Put on one zero, their energies agreed within 0.13 meV per atom in nine of ten, but about one magnetic run in fifty ended in another state."}}, "run_times": {"relaxation_and_ground_state": ["The learned potential PET-MAD, first guess at the structure, which DFT may not use (5 atoms): 13 s on 4 vCPUs (AMD EPYC).", "r²SCAN+rVV10 single point, 3 runs (5 atoms): from 6 s (75 k-points, spin-polarised) to 9 s (288 k-points) on 4 vCPUs (Intel Xeon), summing to 22 s.", "r²SCAN+rVV10 relaxation (5 atoms, 196 k-points, 6 steps): 13 s on 4 vCPUs (Intel Xeon).", "r²SCAN+rVV10 single point with band energies, 5 runs (5 atoms, 196 k-points): from 6 s (bands at 18 k-points) to 10 s (bands at 118 k-points) on 4 vCPUs (Intel Xeon), summing to 36 s.", "r²SCAN+rVV10+SOC single point with band energies (5 atoms, 81 k-points, bands at 11 k-points): 15 s on 4 vCPUs (Intel Xeon).", "Together these used 6.6 vCPU-minutes."]}}